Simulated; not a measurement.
{"formula": "Pd3Pt4In", "space_group": "C2/m", "property": "relaxed structure and formation energy", "method": {"name": "r²SCAN", "program": "our DFT code", "known_error": "On alloys and other crystals with few anions or none in our tests, it missed measured formation enthalpies by 0.05 eV per atom and volumes by 1.5% on average. Its competing phases and elements may have used any of our builds. Put on one zero, their energies agreed within 0.13 meV per atom in nine of ten, but about one magnetic run in fifty ended in another state."}, "notes": ["A learned potential took the relaxation's first steps, and DFT finished it. No distortion of lower symmetry was looked for, except any that an order of spins or orbitals brings, so the crystal may be unstable against one.", "The values with spin–orbit coupling rest on a further run, with no atom moved. All the others leave it out. In our tests on six compounds, our DFT code and VASP differed by 0.01 eV per atom on average in the coupling's effect on the formation energy.", "The hull is built from a list of measured and predicted phases of these elements, in the same method. Most of those were relaxed by a learned potential and then loosely by DFT, which in a few left the potential's cell as it was.", "In our tests the cohesive energies of 22 transition metals missed by 0.4 eV per atom on average, and a compound carries its elements' errors in proportion.", "The states at the Fermi level are averaged over about 0.1 eV.", "A label such as Pd1 counts that element's sites, in the structure's order.", "The formation energy is relative to fcc Pd (ferromagnetic in r²SCAN, unlike the real metal; the moments lower that metal by about 10 meV per Pd atom), fcc Pt and tetragonal In."], "structure": {"cell": {"a": 8.967, "b": 3.937, "c": 7.858, "beta": 115.9}, "sites": [["Pd", "2a", 0, 0, 0], ["Pd", "4i", 0.499, 0, 0.7503], ["Pt", "4i", 0.248, 0, 0.3698], ["Pt", "4i", 0.2519, 0, 0.8785], ["In", "2c", 0, 0, 0.5]], "relaxed_in": "r²SCAN", "before_relaxation": {"source": "a calculated one from the Alexandria database", "space_group": "C2/m", "cell": {"a": 9.048, "b": 3.973, "c": 7.929, "beta": 116.09}, "sites": [["Pd", "2a", 0, 0, 0], ["Pd", "4i", 0.4991, 0, 0.7504], ["Pt", "4i", 0.2477, 0, 0.3699], ["Pt", "4i", 0.2522, 0, 0.8785], ["In", "2c", 0, 0, 0.5]]}}, "values": {"formation_energy_eV_per_atom": -0.24, "energy_above_hull_meV_per_atom": 26, "cohesive_energy_eV_per_atom": 4.92, "band_gap_eV": 0.0, "states_at_fermi_level_per_eV_per_atom": 1.09, "unenhanced_sommerfeld_coefficient_mJ_per_K2_per_mol_of_atoms": 2.56, "density_g_per_cm3": 16.16, "volume_Å3_per_atom": 15.59, "magnetic_order": "none", "formation_energy_with_spin_orbit_eV_per_atom": -0.23, "band_gap_with_spin_orbit_eV": 0.0, "states_at_fermi_level_with_spin_orbit_per_eV_per_atom": 1.09, "dimensions_of_bonding": 3, "is_polar": false, "nearest_neighbours_Å": {"Pt–Pt": 2.75, "Pd–Pd": 2.78, "Pd–In": 2.79}, "neighbours": {"Pd1": "4 Pd at 2.78 Å and 8 Pt (2 at 2.78 and 6 at 2.81 Å) [cuboctahedron]", "Pd2": "2 Pd at 2.78 Å, 2 In at 2.79 Å and 8 Pt at 2.79 to 2.85 Å [cuboctahedron]", "Pt1": "4 Pt (2 at 2.77 and 2 at 2.83 Å), 5 Pd at 2.78 to 2.85 Å and 3 In (1 at 2.82 and 2 at 2.83 Å) [cuboctahedron]", "Pt2": "4 Pt (2 at 2.75 and 2 at 2.77 Å), 7 Pd (1 at 2.79, 4 at 2.81 and 2 at 2.83 Å) and 1 In at 2.84 Å [cuboctahedron]", "In": "4 Pd at 2.79 Å and 8 Pt (2 at 2.82, 4 at 2.83 and 2 at 2.84 Å) [cuboctahedron]"}, "shortest_distances_of_other_pairs_Å": {"In–In": 3.94}, "lowest_mixture_of_other_formulas": [{"formula": "Pd2Pt3In", "space_group": "Fddd", "share_of_atoms": 0.75, "formation_energy_eV_per_atom": -0.342, "structure_is_by_analogy": true}, {"formula": "PdPt", "space_group": "R-3m", "share_of_atoms": 0.25, "formation_energy_eV_per_atom": -0.04, "structure_is_from": "the Materials Project"}], "energy_above_that_mixture_meV_per_atom": 26}, "notes_on_the_results": {"notes": ["Another structure of this formula, one from Alexandria in space group I4/mmm, lies 8 meV per atom below the crystal. That structure has a formation energy of −0.249 eV per atom and 15.6 Å³ per atom, and is listed with 8 atoms in its primitive cell. On its own mesh of k-points, that structure's gap is zero in r²SCAN.", "No lower state came from starting with parallel or opposed spins."]}, "run_times": {"relaxation_and_ground_state": ["The learned potential PET-MAD, first guess at the structure, which DFT may not use (8 atoms): 12 s on 4 vCPUs (AMD EPYC).", "Our DFT code, r²SCAN single point, 17 runs (8 atoms): from 7 s (81 k-points, spin-polarised) to 25 s (288 k-points, spin-polarised, light settings) on 4 vCPUs (AMD EPYC), summing to 4.5 min.", "Our DFT code, r²SCAN single point, 6 runs: from 11 s (8 atoms, 800 k-points) to 39 s (16 atoms, 192 k-points, spin-polarised, light settings) on 16 vCPUs, summing to 2.2 min.", "Our DFT code, r²SCAN relaxation (8 atoms, 375 k-points, 6 steps): 26 s on 16 vCPUs (Intel Xeon).", "Our DFT code, r²SCAN single point with band energies (8 atoms, 400 k-points, bands at 482 k-points): 27 s on 16 vCPUs (Intel Xeon).", "Our DFT code, r²SCAN single point with density of states (8 atoms, 192 k-points, 1,536-point k-mesh for the density of states): 17 s on 16 vCPUs (Intel Xeon).", "Our DFT code, r²SCAN+SOC single point with density of states (8 atoms, 192 k-points, 1,536-point k-mesh for the density of states): 59 s on 16 vCPUs (Intel Xeon).", "Together these used 89 vCPU-minutes."]}}